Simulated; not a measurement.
{"formula": "SrZrPt2Zn2", "space_group": "P-3m1", "property": "Bader charges", "method": {"name": "r²SCAN, with Bader's analysis of the density", "program": "our DFT code", "known_error": "In our tests on over 100 crystals, our DFT code's and VASP's mean charges of an element differed by 0.01 e in the median, and by about 0.3 e at most, in perchlorates, where our DFT code's match a calculation with all the electrons."}, "notes": ["A Bader charge is not an oxidation state: in a salt it's usually smaller, and in an alloy it also counts how the atoms share the space.", "Our own script averages the atoms' charges, and gives any maximum of the density on a bond between two like atoms of a non-metal or metalloid to those atoms.", "Electrons between the atoms, as in an electride, count as an atom's unless the density has a maximum there.", "The values leave out spin–orbit coupling."], "structure": {"cell": {"a": 4.387, "c": 7.458}, "sites": [["Sr", "1a", 0, 0, 0], ["Zr", "1b", 0, 0, 0.5], ["Pt", "2d", "1/3", "2/3", 0.3153], ["Zn", "2d", "1/3", "2/3", 0.6994]], "relaxed_in": "r²SCAN", "starting_structure": "a calculated one from the Alexandria database"}, "values": {"mean_charges_e": {"Sr": 1.42, "Zr": 1.74, "Pt": -1.59, "Zn": 0.01}, "mean_basin_volumes_Å3": {"Sr": 20.1, "Zr": 13.8, "Pt": 28.5, "Zn": 16.7}}, "ground_state": {"method": "r²SCAN", "program": "our DFT code", "energy_above_hull_meV_per_atom": 47, "magnetic_order": "none"}, "run_times": {"this_property": ["Our DFT code, r²SCAN single point with Bader charges (6 atoms, 847 k-points): 22 s on 4 vCPUs (AMD EPYC)."]}}